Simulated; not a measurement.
{"material": "amorphous Hf₆₉La₂₂Sc₉ oxide", "family": "amorphous high-κ oxides", "design": {"base": "Hf", "second": "La", "second_percent": 22, "third": "Sc", "third_percent": 9, "fourth": null, "fourth_percent": 0, "nitrogen": 0}, "nominal_atomic_percent": {"Hf": 24.25, "La": 7.73, "O": 64.85, "Sc": 3.16}, "method": "One cell of this glass, which learned potentials quenched from the melt and DFT then relaxed. One cell's values scatter about the glass's. Springs kept the hot anions from pairing. So fast a quench leaves more disorder than a real glass has, and the composition may really crystallise or unmix. VASP then calculated the cells in r²SCAN+rVV10 at one k-point, without spin. A cell counts as relaxed if no force is over 0.15 eV/Å. A learned potential proposes how the ions follow a strain or a field, and directions in which it slides are pinned. That can leave one cell's modulus a fifth too high. The moduli are Voigt's averages, an upper bound. Neighbours are counted within 1.32 times the cation's usual distance to its three nearest anions, and their means are over the cations. The mean bond length averages each kind of bond's median. The formation energy is from the elements' crystals and molecules, whose runs had their own cutoff and k-meshes, with no correction. The electrons' responses are plain r²SCAN's. The spectrum is of independent electrons on a finer mesh, with the empty bands raised by HSE06's shift. Tauc's line is fitted where α is 30,000 to 200,000 per cm, and no gap is given where it ends well below the cells' lowest transitions. The index is at 633 nm, from ε∞ in a finite field, with that spectrum's dispersion.", "check_against_measurements": {"summary": "Against measurements on dense films and bulk glasses of oxides and oxynitrides, this method's mean error, and its root-mean-square error in a change, were: density 1% low and 5% (45 cases); Young's modulus 18% low and 21% (29 cases); index 1% high and 3% (34 cases); dielectric constant κ 3% low and 37% (76 cases); Tauc gap 13% low and 23% (31 cases, and 1 with no value). Over amorphous materials of all sorts, they were 1% high and 2% for 50 bond lengths, and 1% high and 13% for 53 coordination numbers. No formation energy or thermal conductivity was compared.", "properties": {"density": {"bar": "met", "least_change_taken_as_resolved": "12%"}, "Young's modulus": {"bar": "missed, with an error in a change of 21% (23% among films), against a bar of 11% and 64% for predicting no change", "least_change_taken_as_resolved": "26%"}, "refractive index": {"bar": "missed, with an error in a change of 4.1% among films, against a bar of 3.5% and 19% for predicting no change", "least_change_taken_as_resolved": "7%"}, "dielectric constant κ": {"bar": "missed, with an error in a change of 37% (45% among films), against a bar of 15% and 90% for predicting no change", "least_change_taken_as_resolved": "57%"}, "Tauc gap": {"bar": "missed, with an error in a change of 23%, against a bar of 9% and 39% for predicting no change", "least_change_taken_as_resolved": "26%"}, "mean bond length": {"bar": "missed, with an error in a change of 2.7% among films, against a bar of 2% and 22% for predicting no change", "least_change_taken_as_resolved": "4%"}, "mean coordination number": {"bar": "missed, with an error in a change of 13% (15% among films), against a bar of 10% and 69% for predicting no change", "least_change_taken_as_resolved": "17%"}}}, "atoms_in_the_cell": {"Hf": 24, "La": 8, "O": 66, "Sc": 4}, "density_g_per_cm3": 8.459, "youngs_modulus_gpa": 123.433, "mean_coordination": 6.778, "mean_bond_length_angstrom": 2.231, "formation_energy_ev_per_atom": -3.762, "static_dielectric_constant": 23.735, "refractive_index": 2.12, "tauc_gap_ev": 5.285, "bulk_modulus_gpa": 132.324, "shear_modulus_gpa": 45.902, "electronic_dielectric_constant": 4.364, "hse06_gap_between_levels_at_gamma_ev": 4.931, "failures": [], "structure_from_the_learned_potential": {"cubic_cell_side_angstrom": 11.054, "positions_angstrom": {"Hf": [[3.562, 5.688, 10.849], [5.892, 0.076, 8.981], [0.448, 9.63, 2.807], [7.227, 1.591, 0.941], [4.404, 8.716, 0.089], [10.101, 4.979, 5.519], [10.416, 0.741, 10.715], [5.471, 1.862, 5.908], [1.191, 3.769, 10.97], [8.729, 11.046, 4.124], [3.341, 2.139, 8.741], [9.154, 7.342, 3.215], [9.115, 7.697, 6.398], [9.713, 10.544, 7.713], [1.683, 9.738, 8.456], [7.607, 9.295, 1.141], [9.546, 3.658, 1.945], [1.031, 5.83, 8.068], [0.552, 1.92, 3.62], [6.168, 3.987, 9.452], [6.869, 5.786, 1.415], [8.44, 2.168, 7.155], [4.242, 7.493, 7.582], [2.777, 4.399, 5.654]], "La": [[2.759, 0.478, 0.79], [1.329, 5.876, 3.04], [6.376, 5.387, 5.78], [4.374, 7.773, 3.475], [2.478, 10.716, 5.328], [7.25, 7.483, 9.281], [0.013, 8.037, 10.781], [4.336, 3.559, 2.792]], "O": [[8.615, 0.013, 0.277], [9.271, 2.506, 0.078], [5.717, 5.465, 3.013], [7.631, 0.412, 7.992], [10.135, 6.096, 7.355], [1.104, 1.661, 5.529], [2.948, 5.981, 7.266], [2.602, 9.494, 10.403], [0.938, 7.765, 8.607], [5.231, 7.519, 5.841], [9.457, 1.811, 3.147], [7.22, 10.998, 2.399], [10.011, 3.273, 6.501], [2.047, 0.691, 7.938], [11.01, 7.645, 2.094], [6.153, 7.537, 0.501], [3.239, 3.622, 10.07], [7.481, 3.432, 1.739], [3.05, 9.027, 7.18], [0.348, 9.953, 6.881], [4.108, 0.611, 9.812], [1.273, 1.764, 10.386], [6.205, 9.882, 10.638], [10.534, 4.793, 0.442], [1.885, 0.529, 2.981], [2.052, 8.832, 3.68], [10.891, 10.199, 9.493], [8.191, 9.247, 5.376], [3.206, 5.902, 4.278], [4.259, 1.412, 4.379], [10.819, 10.911, 4.131], [9.281, 9.426, 2.757], [1.665, 5.786, 10.113], [5.619, 5.501, 8.311], [8.784, 5.667, 2.13], [2.529, 4.637, 1.317], [0.474, 2.714, 1.645], [7.704, 5.262, 10.428], [6.475, 1.877, 10.212], [4.665, 3.748, 5.375], [3.48, 7.196, 1.17], [9.294, 0.662, 6.036], [6.737, 0.468, 4.921], [7.941, 3.558, 8.537], [0.194, 4.049, 8.991], [0.955, 5.259, 5.893], [5.229, 1.608, 1.734], [4.989, 0.237, 7.025], [8.442, 6.027, 4.864], [2.323, 3.3, 7.358], [10.56, 4.277, 3.666], [7.255, 7.815, 2.65], [7.527, 6.867, 7.117], [9.02, 8.738, 8.137], [10.47, 7.319, 4.774], [4.735, 9.769, 4.579], [5.156, 2.637, 8.01], [0.415, 10.473, 0.96], [10.07, 1.381, 8.583], [5.771, 9.087, 8.089], [5.342, 4.747, 0.247], [2.127, 3.501, 3.924], [4.39, 9.84, 1.776], [7.173, 2.995, 5.888], [8.821, 8.192, 0.043], [4.188, 7.284, 9.646]], "Sc": [[6.113, 9.68, 6.046], [5.346, 0.131, 3.224], [0.603, 2.208, 7.344], [9.363, 4.14, 9.857]]}}, "structure_relaxed_by_dft": {"cubic_cell_side_angstrom": 10.918, "positions_angstrom": {"Hf": [[3.56, 5.623, 10.693], [5.75, 0.099, 8.813], [0.499, 9.537, 2.875], [7.087, 1.548, 0.934], [4.255, 8.655, 0.069], [9.952, 4.984, 5.384], [10.284, 0.839, 10.79], [5.427, 1.832, 5.816], [1.137, 3.748, 10.758], [8.714, 0.024, 4.22], [3.22, 2.073, 8.588], [9.021, 7.266, 3.194], [9.432, 7.844, 6.573], [9.46, 10.523, 7.85], [1.578, 9.559, 8.324], [7.416, 9.193, 1.113], [9.289, 3.61, 1.984], [1.105, 5.628, 7.894], [0.571, 1.919, 3.524], [5.901, 3.894, 9.356], [6.799, 5.817, 1.406], [8.281, 2.242, 7.049], [4.153, 7.366, 7.455], [2.564, 3.974, 5.424]], "La": [[2.748, 0.57, 0.817], [1.356, 5.806, 2.952], [6.342, 5.364, 5.69], [4.326, 7.626, 3.439], [2.612, 10.611, 5.278], [7.13, 7.312, 9.103], [10.861, 8.044, 10.674], [4.42, 3.599, 2.691]], "O": [[8.535, 10.893, 0.26], [8.945, 2.493, 0.179], [5.714, 5.508, 3.053], [7.483, 0.436, 7.809], [10.099, 5.997, 7.25], [1.281, 2.12, 5.43], [2.948, 5.88, 7.084], [2.467, 9.368, 10.238], [0.933, 7.592, 8.521], [5.225, 7.459, 5.767], [9.338, 1.777, 3.157], [7.146, 10.877, 2.372], [9.852, 3.341, 6.471], [1.888, 0.626, 7.628], [10.889, 7.584, 2.101], [5.993, 7.516, 0.543], [3.721, 3.683, 9.704], [7.249, 3.347, 1.903], [2.958, 8.905, 7.039], [10.916, 9.494, 6.875], [3.972, 0.527, 9.633], [1.575, 1.891, 10.008], [6.079, 9.833, 10.519], [10.395, 4.636, 0.488], [1.905, 0.441, 2.964], [2.05, 8.647, 3.753], [10.825, 10.246, 9.436], [8.269, 9.288, 5.562], [3.214, 5.618, 4.114], [4.21, 1.383, 4.296], [10.83, 10.874, 4.247], [9.242, 9.368, 2.919], [1.711, 5.586, 9.898], [5.603, 5.501, 8.171], [8.711, 5.626, 2.034], [2.523, 4.448, 1.169], [0.362, 2.279, 1.336], [7.553, 5.174, 10.357], [6.353, 1.859, 10.064], [4.551, 3.667, 5.389], [3.322, 7.118, 1.152], [9.416, 0.797, 6.13], [6.737, 0.459, 4.895], [7.727, 3.588, 8.402], [0.088, 3.967, 8.885], [0.999, 5.206, 5.641], [5.069, 1.538, 1.624], [4.826, 0.169, 6.849], [8.305, 5.707, 4.528], [2.14, 3.413, 7.433], [10.525, 4.093, 3.567], [7.134, 7.804, 2.69], [7.684, 6.948, 6.897], [8.914, 8.681, 8.425], [10.299, 7.177, 4.779], [4.748, 9.63, 4.509], [5.142, 2.438, 7.865], [0.401, 10.315, 1.005], [9.841, 1.508, 8.686], [5.702, 8.994, 7.998], [5.295, 4.732, 0.39], [2.164, 3.34, 3.501], [4.291, 9.738, 1.766], [7.102, 2.999, 5.694], [8.647, 7.96, 0.218], [4.134, 7.22, 9.509]], "Sc": [[6.139, 9.487, 5.999], [5.283, 0.101, 3.161], [0.462, 2.232, 7.327], [9.135, 4.044, 9.741]]}}, "run_times": ["melt and quench on the learned potential PET-MAD-S 1.6 (with VASP's single points, to correct its pressure), 6 runs (97 to 102 atoms): 8,238 to 12,761 s each on 4 vCPUs (AMD EPYC).", "r²SCAN+rVV10 relaxation in VASP, 6 runs (97 to 102 atoms): 386 to 6,298 s each on 16 vCPUs (AMD EPYC, Intel Xeon).", "r²SCAN response to a field in VASP, 4 runs (97 to 102 atoms): 2,990 to 4,053 s each on 16 vCPUs (AMD EPYC).", "r²SCAN+rVV10 force constants in VASP, 4 runs (97 to 102 atoms): 875 to 2,659 s each on 16 vCPUs (AMD EPYC).", "r²SCAN+rVV10 elastic constants in VASP, 6 runs (97 to 102 atoms): 1,626 to 3,434 s each on 16 vCPUs (AMD EPYC).", "HSE06 levels in VASP, 4 runs (97 to 102 atoms): 336 to 433 s each on 16 vCPUs (AMD EPYC, Intel Xeon).", "r²SCAN optical spectrum in VASP, 4 runs (97 to 102 atoms): 1,298 to 1,555 s each on 16 vCPUs (AMD EPYC)."]}